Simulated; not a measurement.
{"material": "AlN with Sc on 50% of the cation sites, with the dopants filling adjacent basal planes in turn, stress-free", "series": ["AlN with 24 Sc on cation sites, in a cell of 48 formula units, stress-free: the dopants' arrangement changes", "AlN with n Sc on cation sites, in a cell of 48 formula units, with the dopants filling adjacent basal planes in turn, stress-free: the number n changes"], "method": "Plane-wave PAW DFT in our DFT code, with static nuclei, in a neutral periodic cell of 48 formula units, Al24Sc24N48. Structures were searched with the learned potential PET-MAD, which also proposed the steps, and relaxed on r²SCAN+rVV10's forces at the k-point (¼, ¼, ¼). Values in r²SCAN, PBEsol and LDA are each relaxed again in that functional, on its own lattice, and HSE06's are single points on the r²SCAN+rVV10 structures. Energies, gaps and charges are taken on four k-points that include Γ, after a search for lower electronic states, which also tries spin in the main method, and in the others if the gap is narrow. A gap is between the last filled and the first empty level there, a defect's included. The smooth cutoff is centred at 570 eV, or 510 eV in HSE06. The cell's size and c/a are free, and it keeps its hexagonal or cubic shape. Coordinations are Hoppe's effective ones, with their weighted bond lengths. The layered structure is the wurtzite's own cell, relaxed with each column's mean buckling held at zero, so it needn't be a minimum. Rock salt and zinc blende have a quasi-random arrangement of their own. Two cells' levels are lined up by the mean electrostatic potential at their N atoms. There is no vibrational, surface or interface energy.", "known_errors": ["The checks against measurements give mean differences, for r²SCAN+rVV10 unless another method is named. Our marks were set beforehand. A value's is in brackets, and changes between compositions or stresses have to be within 50% of their size, with 80% going the right way.", "The lattice constant a, against AlScN and GaScN films: 0.8% off on 13 values (mark 1%); the changes are 31% off; 9 of 9 go the right way. This met our marks.", "The ratio c/a, against AlScN, AlBN, GaScN and ZnMgO films: 0.9% off on 20 values (mark 1.5%); the changes are 33% off; 12 of 12 go the right way. This met our marks.", "The HSE06 gap, against AlScN, AlBN, AlYN and ZnMgO films: 12% off on 13 values (mark 10%); the changes are 39% off; 7 of 8 go the right way. This missed our marks.", "The dopant's share past which rock salt is lower than wurtzite, against where it first appears in films: 33% off on 4 values (mark 25%). This missed our marks. It's 49% against 35 to 40% in AlScN, 37% against 58% in ZnMgO, and 19% against 30% in AlCrN.", "Other dopants weren't checked, nor the effects of vacancies or strain.", "VASP's r²SCAN+rVV10 differs by 1% on 7 energies (of 339 meV per formula unit on average).", "In undoped crystals, on 33 energies (of 350 meV per formula unit on average), the differences from the RPA are 3% for r²SCAN+rVV10, 5% for r²SCAN, 9% for PBEsol, 6% for LDA and 4% for HSE06.", "A doped cell's stress-free phases are searched twice, the second time harder. So a lower form may remain.", "Another quasi-random arrangement of the dopants changed 36 energies between phases by 5% on average, and 27 meV per formula unit at most."], "energy_over_the_wurtzite_phase_meV_per_formula_unit": {"layered hexagonal (held flat)": {"r²SCAN+rVV10": -32.8, "r²SCAN": -20.6, "PBEsol": -54.7, "LDA": -70.2, "HSE06": -31.9, "methods_agree_on_the_sign": "yes"}, "rock salt": {"r²SCAN+rVV10": -103.4, "r²SCAN": -53.4, "PBEsol": -145.4, "LDA": -178.4, "HSE06": -82.9, "methods_agree_on_the_sign": "yes"}, "zinc blende": {"r²SCAN+rVV10": 54.4, "r²SCAN": 54.0, "PBEsol": 67.1, "LDA": 70.0, "HSE06": 59.3, "methods_agree_on_the_sign": "yes"}}, "lowest_of_these": {"r²SCAN+rVV10": "rock salt", "r²SCAN": "rock salt", "PBEsol": "rock salt", "LDA": "rock salt", "HSE06": "rock salt"}, "changes": {"from": "AlN with Sc on 50% of the cation sites, stress-free", "the wurtzite phase's own energy, in meV per formula unit": {"r²SCAN+rVV10": 97.4, "r²SCAN": 92.8, "HSE06": 93.5, "methods_agree_on_the_sign": "yes among these, but the wurtzite phase isn't kept in PBEsol and LDA"}, "the layered hexagonal (held flat) phase's energy over the wurtzite phase's, in meV per formula unit": {"r²SCAN+rVV10": -45.6, "r²SCAN": -41.8, "HSE06": -43.9, "methods_agree_on_the_sign": "yes among these, but the wurtzite phase isn't kept in PBEsol and LDA", "note": "The other case's record lists a doubt on this."}, "the rock salt phase's energy over the wurtzite phase's, in meV per formula unit": {"r²SCAN+rVV10": -97.5, "r²SCAN": -92.8, "HSE06": -93.4, "methods_agree_on_the_sign": "yes among these, but the wurtzite phase isn't kept in PBEsol and LDA", "note": "The other case's record lists a doubt on this."}, "the zinc blende phase's energy over the wurtzite phase's, in meV per formula unit": {"r²SCAN+rVV10": -97.5, "r²SCAN": -92.8, "HSE06": -93.5, "methods_agree_on_the_sign": "yes among these, but the wurtzite phase isn't kept in PBEsol and LDA", "note": "The other case's record lists a doubt on this."}, "the wurtzite phase's gap, in eV": {"r²SCAN+rVV10": 0.7, "r²SCAN": 0.47, "HSE06": 0.79, "methods_agree_on_the_sign": "yes among these, but the wurtzite phase isn't kept in PBEsol and LDA", "note": "The other case's record lists a doubt on this."}, "the wurtzite phase's last filled and first empty levels, in eV": {"HSE06": [-0.49, 0.31]}}, "phases": {"wurtzite": {"search": "PET-MAD relaxed 51 starts, of which 51 kept this phase, and r²SCAN+rVV10 refined 2.", "r²SCAN+rVV10": {"a_A": 3.301, "c_A": 5.206, "c_over_a": 1.577, "mean_u": 0.3861, "least_and_most_buckling_of_a_column_A": [0.59, 0.59], "volume_per_cation_site_A3": 24.56, "by_element": {"Sc": {"coordination": 3.9, "bond_A": 2.047, "bader_charge_e": 1.85}, "Al": {"coordination": 3.9, "bond_A": 1.944, "bader_charge_e": 2.48}, "N": {"coordination": 3.9, "bond_A": 1.992, "bader_charge_e": -2.17}}}, "r²SCAN": {"a_A": 3.305, "c_A": 5.219}, "PBEsol": {"a_A": 3.305, "c_A": 5.173}, "LDA": {"a_A": 3.278, "c_A": 5.127}, "gap_eV": {"r²SCAN+rVV10": 3.48, "r²SCAN": 3.51, "PBEsol": 3.09, "LDA": 3.03, "HSE06": 4.39}}, "layered hexagonal (held flat)": {"r²SCAN+rVV10": {"a_A": 3.555, "c_A": 4.24, "c_over_a": 1.193, "mean_u": 0.5, "least_and_most_buckling_of_a_column_A": [0.0, 0.0], "volume_per_cation_site_A3": 23.2, "by_element": {"Sc": {"coordination": 4.7, "bond_A": 2.095, "bader_charge_e": 1.88}, "Al": {"coordination": 4.9, "bond_A": 2.031, "bader_charge_e": 2.5}, "N": {"coordination": 4.8, "bond_A": 2.06, "bader_charge_e": -2.19}}}, "r²SCAN": {"a_A": 3.561, "c_A": 4.245}, "PBEsol": {"a_A": 3.552, "c_A": 4.231}, "LDA": {"a_A": 3.523, "c_A": 4.194}, "gap_eV": {"r²SCAN+rVV10": 2.23, "r²SCAN": 2.25, "PBEsol": 1.82, "LDA": 1.77, "HSE06": 3.05}, "last_filled_and_first_empty_levels'_shifts_from_the_wurtzite_phase_eV": {"HSE06": [0.93, -0.41]}}, "rock salt": {"search": "PET-MAD relaxed 51 starts, of which 51 kept this phase, and r²SCAN+rVV10 refined 2.", "r²SCAN+rVV10": {"a_A": 4.291, "volume_per_cation_site_A3": 19.75, "by_element": {"Al": {"coordination": 5.8, "bond_A": 2.093, "bader_charge_e": 2.52}, "Sc": {"coordination": 5.9, "bond_A": 2.182, "bader_charge_e": 1.89}, "N": {"coordination": 5.8, "bond_A": 2.133, "bader_charge_e": -2.2}}}, "r²SCAN": {"a_A": 4.297}, "PBEsol": {"a_A": 4.284}, "LDA": {"a_A": 4.248}, "gap_eV": {"r²SCAN+rVV10": 1.25, "r²SCAN": 1.28, "PBEsol": 0.78, "LDA": 0.7, "HSE06": 1.99}, "last_filled_and_first_empty_levels'_shifts_from_the_wurtzite_phase_eV": {"HSE06": [1.25, -1.15]}}, "zinc blende": {"search": "PET-MAD relaxed 51 starts, of which 51 kept this phase, and r²SCAN+rVV10 refined 2.", "r²SCAN+rVV10": {"a_A": 4.614, "volume_per_cation_site_A3": 24.55, "by_element": {"Al": {"coordination": 4.0, "bond_A": 1.92, "bader_charge_e": 2.48}, "Sc": {"coordination": 4.0, "bond_A": 2.081, "bader_charge_e": 1.86}, "N": {"coordination": 3.8, "bond_A": 1.983, "bader_charge_e": -2.17}}}, "r²SCAN": {"a_A": 4.621}, "PBEsol": {"a_A": 4.61}, "LDA": {"a_A": 4.572}, "gap_eV": {"r²SCAN+rVV10": 3.1, "r²SCAN": 3.13, "PBEsol": 2.66, "LDA": 2.64, "HSE06": 3.9}, "last_filled_and_first_empty_levels'_shifts_from_the_wurtzite_phase_eV": {"HSE06": [-0.15, -0.64]}}}, "r²SCAN+rVV10_structure_of_the_wurtzite_phase": {"cell_A": [[9.903, 0.0, 0.0], [0.0, 11.434, 0.0], [0.0, 0.0, 10.412]], "fractional_positions": {"Sc": "0.0000 0.0000 0.9860; 0.1666 0.2500 0.9860; 0.9999 0.1667 0.2583; 0.1666 0.4167 0.2583; 0.0000 0.5000 0.9859; 0.1667 0.7500 0.9860; 0.9999 0.6667 0.2583; 0.1666 0.9167 0.2583; 0.3333 0.0000 0.9859; 0.5000 0.2500 0.9859; 0.3332 0.1667 0.2583; 0.4999 0.4167 0.2583; 0.3333 0.5000 0.9860; 0.5000 0.7500 0.9859; 0.3332 0.6667 0.2583; 0.4999 0.9167 0.2583; 0.6666 0.0000 0.9860; 0.8333 0.2500 0.9860; 0.6666 0.1667 0.2583; 0.8332 0.4167 0.2583; 0.6667 0.5000 0.9860; 0.8333 0.7500 0.9860; 0.6666 0.6667 0.2583; 0.8332 0.9167 0.2583", "Al": "0.0001 0.0000 0.5138; 0.1667 0.2500 0.5138; 0.0001 0.1667 0.7419; 0.1667 0.4167 0.7419; 0.0000 0.5000 0.5138; 0.1667 0.7500 0.5138; 0.0001 0.6666 0.7419; 0.1667 0.9167 0.7419; 0.3334 0.0000 0.5138; 0.5001 0.2500 0.5138; 0.3334 0.1666 0.7419; 0.5000 0.4167 0.7419; 0.3334 0.5000 0.5138; 0.5001 0.7500 0.5138; 0.3334 0.6667 0.7419; 0.5001 0.9167 0.7419; 0.6667 0.0000 0.5138; 0.8334 0.2500 0.5138; 0.6667 0.1667 0.7419; 0.8334 0.4167 0.7419; 0.6667 0.5000 0.5138; 0.8334 0.7500 0.5138; 0.6667 0.6667 0.7419; 0.8334 0.9167 0.7419", "N": "0.9999 0.0000 0.1900; 0.1665 0.2500 0.1900; 0.0001 0.1667 0.4646; 0.1667 0.4167 0.4646; 0.0001 0.0000 0.6955; 0.1667 0.2500 0.6955; 0.0000 0.1667 0.9221; 0.1666 0.4167 0.9221; 0.9999 0.5000 0.1900; 0.1665 0.7500 0.1900; 0.0001 0.6667 0.4646; 0.1668 0.9167 0.4646; 0.0001 0.5000 0.6955; 0.1667 0.7500 0.6955; 0.0000 0.6667 0.9221; 0.1666 0.9167 0.9221; 0.3332 0.0000 0.1900; 0.4999 0.2500 0.1900; 0.3334 0.1667 0.4646; 0.5001 0.4167 0.4646; 0.3334 0.0000 0.6955; 0.5001 0.2500 0.6955; 0.3333 0.1667 0.9221; 0.5000 0.4167 0.9221; 0.3332 0.5000 0.1900; 0.4999 0.7500 0.1900; 0.3334 0.6667 0.4646; 0.5001 0.9167 0.4646; 0.3334 0.5000 0.6955; 0.5001 0.7500 0.6955; 0.3333 0.6666 0.9221; 0.5000 0.9167 0.9221; 0.6665 0.0000 0.1900; 0.8332 0.2500 0.1900; 0.6667 0.1667 0.4646; 0.8334 0.4167 0.4646; 0.6667 0.0000 0.6955; 0.8334 0.2500 0.6955; 0.6666 0.1667 0.9221; 0.8333 0.4167 0.9221; 0.6666 0.5000 0.1900; 0.8332 0.7500 0.1900; 0.6668 0.6667 0.4646; 0.8334 0.9167 0.4646; 0.6667 0.5000 0.6955; 0.8334 0.7500 0.6955; 0.6666 0.6667 0.9221; 0.8333 0.9167 0.9221"}}, "run_times": ["one phase's search with PET-MAD, and its r²SCAN+rVV10 relaxations in our DFT code, 4 runs (96 atoms): 120 to 208 s each on 8 vCPUs (AMD EPYC).", "one phase's search with PET-MAD, and its r²SCAN+rVV10 relaxations in our DFT code, 2 runs (96 atoms): 143 to 151 s each on 4 vCPUs (AMD EPYC).", "one route's r²SCAN+rVV10 relaxations and elastic bands in our DFT code, with starts and steps from PET-MAD (96 atoms): 2,191 s on 8 vCPUs (Intel Xeon).", "r²SCAN+rVV10 single points in our DFT code, with a search for lower electronic states and Bader charges (96 atoms): 348 s on 16 vCPUs (AMD EPYC).", "the phases, bands and saddle relaxed again in r²SCAN, in our DFT code, with steps from PET-MAD (96 atoms): 716 s on 8 vCPUs (Intel Xeon).", "r²SCAN single points in our DFT code, with a search for lower electronic states (96 atoms): 469 s on 16 vCPUs (Intel Xeon).", "the phases, bands and saddle relaxed again in PBEsol, in our DFT code, with steps from PET-MAD (96 atoms): 478 s on 8 vCPUs (AMD EPYC).", "PBEsol single points in our DFT code, with a search for lower electronic states (96 atoms): 63 s on 16 vCPUs (Intel Xeon).", "the phases, bands and saddle relaxed again in LDA, in our DFT code, with steps from PET-MAD (96 atoms): 398 s on 8 vCPUs (AMD EPYC).", "LDA single points in our DFT code, with a search for lower electronic states (96 atoms): 177 s on 16 vCPUs (AMD EPYC 9755).", "HSE06 single points in our DFT code, with a search for lower electronic states (96 atoms): 1,609 s on 16 vCPUs (Intel Xeon)."]}